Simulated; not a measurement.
{"formula": "Mg7Zn2Ga2", "space_group": "C2/m", "property": "relaxed structure and formation energy", "method": {"name": "r²SCAN", "program": "dft", "known_error": "On alloys and other crystals with few anions or none in our tests, it missed measured formation enthalpies by 0.05 eV per atom and volumes by 1.5% on average. Its competing phases and elements may have used any of our builds. Put on one zero, their energies agreed within 0.13 meV per atom in nine of ten, but about one magnetic run in fifty ended in another state."}, "notes": ["The hull is built from a list of measured and predicted phases of these elements, in the same method. Most of those were relaxed by a learned potential and then loosely by DFT, which in a few left the potential's cell as it was.", "The states at the Fermi level are averaged over about 0.1 eV.", "A label such as Mg1 counts that element's sites, in the structure's order.", "The formation energy is relative to hcp Mg, hcp Zn and α-Ga.", "Our list of phases has no other structure of this formula, so none was compared."], "values": {"formation_energy_eV_per_atom": -0.068, "energy_above_hull_meV_per_atom": 67, "cohesive_energy_eV_per_atom": 1.94, "band_gap_eV": 0.0, "states_at_fermi_level_per_eV_per_atom": 0.34, "unenhanced_sommerfeld_coefficient_mJ_per_K2_per_mol_of_atoms": 0.8, "density_g_per_cm3": 3.41, "volume_Å3_per_atom": 19.52, "magnetic_order": "none", "dimensions_of_bonding": 3, "is_polar": false, "nearest_neighbours_Å": {"Zn–Ga": 2.73, "Mg–Zn": 2.74, "Mg–Ga": 2.78}, "neighbours": {"Mg1": "2 Zn at 2.74 Å (180° apart) and 10 Mg (2 at 3.08, 4 at 3.10 and 4 at 3.24 Å) [icosahedron]", "Mg2": "1 Zn at 2.77 Å, 4 Ga (2 at 2.85 and 2 at 2.88 Å) and 8 Mg at 2.91 to 3.58 Å [1 more Zn at 3.38 Å]", "Mg3": "2 Ga at 2.78 and 3.28 Å, 3 Zn (1 at 2.79, 1 at 2.94 and 1 at 3.12 Å) and 8 Mg at 3.09 to 3.58 Å", "Zn": "2 Ga at 2.73 Å and 8 Mg at 2.74 to 3.12 Å", "Ga": "2 Zn at 2.73 Å and 8 Mg (6 at 2.78 to 2.88 and 2 at 3.28 Å)"}, "shortest_distances_of_other_pairs_Å": {"Ga–Ga": 3.46, "Zn–Zn": 3.82}, "lowest_mixture_of_other_formulas": [{"formula": "Mg5Ga2", "space_group": "Ibam", "share_of_atoms": 0.636, "formation_energy_eV_per_atom": -0.142, "structure_is_from": "the Materials Project"}, {"formula": "MgZn2", "space_group": "P6_3/mmc", "share_of_atoms": 0.273, "formation_energy_eV_per_atom": -0.165, "structure_is_from": "the Materials Project"}, {"formula": "Mg", "share_of_atoms": 0.091}], "energy_above_that_mixture_meV_per_atom": 67}, "structure": {"cell": {"a": 7.181, "b": 8.421, "c": 7.547, "beta": 109.81}, "sites": [["Mg", "2a", 0, 0, 0], ["Mg", "4i", 0.1684, 0, 0.4337], ["Mg", "8j", 0.208, 0.3131, 0.1752], ["Zn", "4i", 0.3977, 0, 0.2027], ["Ga", "4h", 0, 0.2947, 0.5]], "relaxed_in": "r²SCAN", "before_relaxation": {"source": "a calculated one from the Alexandria database", "space_group": "C2/m", "cell": {"a": 7.329, "b": 8.345, "c": 7.568, "beta": 107.61}, "sites": [["Mg", "2a", 0, 0, 0], ["Mg", "4i", 0.1582, 0, 0.4218], ["Mg", "8j", 0.2123, 0.3132, 0.1815], ["Zn", "4i", 0.3892, 0, 0.1806], ["Ga", "4h", 0, 0.3079, 0.5]]}}, "notes_on_the_results": {"notes": ["DFT reaches this structure both by itself and after a learned potential has taken the relaxation's first steps. No distortion of lower symmetry was looked for, except any that an order of spins or orbitals brings, so the crystal may be unstable against one.", "No moments survive from a start with parallel spins."]}, "run_times": {"relaxation_and_ground_state": ["The learned potential PET-MAD, first guess at the structure, which DFT may not use (11 atoms): 17 s on 4 vCPUs (AMD EPYC).", "r²SCAN single point, 3 runs (11 atoms): from 18 s (180 k-points, light settings) to 34 s (45 k-points, spin-polarised) on 4 vCPUs (Intel Xeon), summing to 82 s.", "r²SCAN single point, 2 runs (11 atoms): 7 s (432 k-points) and 16 s (180 k-points, spin-polarised, light settings) on 16 vCPUs.", "r²SCAN relaxation, 3 runs (11 atoms): from 10 s (432 k-points, 5 steps) to 19 s (180 k-points, 8 steps) on 16 vCPUs, summing to 43 s.", "r²SCAN single point with band energies (11 atoms, 245 k-points, bands at 294 k-points): 9 s on 16 vCPUs (AMD EPYC).", "Together these used 27 vCPU-minutes."]}}